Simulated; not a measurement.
{"material": "amorphous Zr₆₇Hf₃₃ oxide", "family": "amorphous high-κ oxides", "design": {"base": "Zr", "second": "Hf", "second_percent": 33, "third": null, "third_percent": 0, "fourth": null, "fourth_percent": 0, "nitrogen": 0}, "nominal_atomic_percent": {"Hf": 11.0, "O": 66.67, "Zr": 22.33}, "method": "One cell of this glass, which learned potentials quenched from the melt and DFT then relaxed. One cell's values scatter about the glass's. Springs kept the hot anions from pairing. So fast a quench leaves more disorder than a real glass has, and the composition may really crystallise or unmix. VASP then calculated the cells in r²SCAN+rVV10 at one k-point, without spin. A cell counts as relaxed if no force is over 0.15 eV/Å. A learned potential proposes how the ions follow a strain or a field, and directions in which it slides are pinned. That can leave one cell's modulus a fifth too high. The moduli are Voigt's averages, an upper bound. Neighbours are counted within 1.32 times the cation's usual distance to its three nearest anions, and their means are over the cations. The mean bond length averages each kind of bond's median. The formation energy is from the elements' crystals and molecules, whose runs had their own cutoff and k-meshes, with no correction. The electrons' responses are plain r²SCAN's. The spectrum is of independent electrons on a finer mesh, with the empty bands raised by HSE06's shift. Tauc's line is fitted where α is 30,000 to 200,000 per cm, and no gap is given where it ends well below the cells' lowest transitions. The index is at 633 nm, from ε∞ in a finite field, with that spectrum's dispersion.", "check_against_measurements": {"summary": "Against measurements on dense films and bulk glasses of oxides and oxynitrides, this method's mean error, and its root-mean-square error in a change, were: density 1% low and 5% (45 cases); Young's modulus 18% low and 21% (29 cases); index 1% high and 3% (34 cases); dielectric constant κ 3% low and 37% (76 cases); Tauc gap 13% low and 23% (31 cases, and 1 with no value). Over amorphous materials of all sorts, they were 1% high and 2% for 50 bond lengths, and 1% high and 13% for 53 coordination numbers. No formation energy or thermal conductivity was compared.", "properties": {"density": {"bar": "met", "least_change_taken_as_resolved": "12%"}, "Young's modulus": {"bar": "missed, with an error in a change of 21% (23% among films), against a bar of 11% and 64% for predicting no change", "least_change_taken_as_resolved": "26%"}, "refractive index": {"bar": "missed, with an error in a change of 4.1% among films, against a bar of 3.5% and 19% for predicting no change", "least_change_taken_as_resolved": "7%"}, "dielectric constant κ": {"bar": "missed, with an error in a change of 37% (45% among films), against a bar of 15% and 90% for predicting no change", "least_change_taken_as_resolved": "57%"}, "Tauc gap": {"bar": "missed, with an error in a change of 23%, against a bar of 9% and 39% for predicting no change", "least_change_taken_as_resolved": "26%"}, "mean bond length": {"bar": "missed, with an error in a change of 2.7% among films, against a bar of 2% and 22% for predicting no change", "least_change_taken_as_resolved": "4%"}, "mean coordination number": {"bar": "missed, with an error in a change of 13% (15% among films), against a bar of 10% and 69% for predicting no change", "least_change_taken_as_resolved": "17%"}}}, "known_limit": "In the comparison with measurements, five of nine films with much La or Zr had a calculated κ of 1.6 to 1.8 times the measured one, though two of LaLuO₃ had a third too little. So a rise in κ that comes from adding either may not be real.", "atoms_in_the_cell": {"Hf": 11, "O": 66, "Zr": 22}, "density_g_per_cm3": 6.896, "youngs_modulus_gpa": 136.679, "mean_coordination": 6.576, "mean_bond_length_angstrom": 2.131, "formation_energy_ev_per_atom": -3.673, "bulk_modulus_gpa": 123.18, "shear_modulus_gpa": 51.966, "failures": [], "structure_from_the_learned_potential": {"cubic_cell_side_angstrom": 10.69, "positions_angstrom": {"Hf": [[2.808, 10.257, 0.913], [5.978, 0.378, 6.833], [10.05, 7.297, 9.029], [10.184, 4.617, 6.443], [1.369, 2.869, 3.385], [6.988, 9.819, 4.293], [8.991, 10.009, 7.692], [0.013, 4.386, 0.106], [10.66, 0.544, 10.177], [5.173, 4.912, 7.851], [2.828, 2.872, 0.007]], "O": [[3.276, 6.052, 6.513], [8.035, 0.308, 3.035], [0.752, 10.05, 1.321], [0.887, 2.381, 10.175], [9.704, 1.063, 8.517], [2.737, 1.507, 4.54], [10.644, 4.09, 4.312], [3.442, 8.396, 8.127], [4.293, 9.321, 0.015], [0.743, 6.619, 6.239], [0.229, 1.231, 3.871], [2.527, 8.127, 1.515], [3.909, 1.201, 10.08], [8.962, 7.862, 7.332], [5.543, 9.329, 5.683], [4.18, 1.264, 7.155], [9.11, 3.128, 6.882], [1.291, 7.291, 9.179], [5.258, 7.03, 4.556], [3.291, 5.917, 2.852], [5.804, 0.992, 1.656], [4.985, 6.835, 1.357], [7.312, 1.756, 10.435], [5.841, 1.014, 4.683], [1.776, 10.433, 9.731], [9.789, 9.316, 9.494], [2.813, 7.807, 4.49], [9.303, 4.032, 1.577], [5.064, 3.234, 3.477], [6.607, 3.798, 1.337], [6.791, 9.243, 10.483], [8.131, 8.171, 4.65], [10.564, 9.695, 6.423], [8.986, 5.894, 5.287], [6.866, 4.892, 6.603], [2.813, 1.574, 1.745], [5.681, 7.054, 7.375], [9.032, 3.715, 9.762], [2.584, 3.956, 4.516], [0.283, 6.712, 3.682], [1.358, 3.682, 1.604], [6.492, 4.076, 9.103], [4.006, 4.27, 0.92], [9.312, 6.242, 10.54], [7.554, 6.043, 1.96], [8.014, 2.954, 3.685], [1.642, 1.178, 7.038], [10.512, 5.36, 8.342], [6.243, 8.767, 2.677], [9.26, 8.602, 1.822], [3.485, 3.782, 8.339], [0.28, 9.248, 3.928], [6.807, 5.103, 4.113], [7.291, 0.363, 8.441], [7.894, 10.468, 6.02], [1.934, 4.741, 10.041], [9.529, 1.175, 1.107], [6.694, 2.264, 6.902], [3.754, 10.031, 2.806], [1.4, 4.099, 6.795], [0.852, 6.19, 1.073], [5.157, 10.014, 8.434], [4.713, 3.815, 6.105], [6.769, 6.763, 10.095], [2.819, 9.744, 6.168], [4.004, 6.228, 9.428]], "Zr": [[0.518, 7.863, 2.057], [8.801, 4.777, 3.371], [7.612, 4.961, 10.626], [2.056, 5.897, 4.672], [6.953, 6.639, 5.646], [10.097, 7.875, 5.343], [7.648, 2.021, 1.743], [5.408, 5.003, 2.453], [5.172, 7.98, 9.374], [6.438, 3.273, 5.159], [3.07, 10.486, 8.142], [2.005, 5.684, 8.156], [5.873, 0.331, 10.238], [9.957, 10.604, 2.676], [4.225, 7.987, 2.937], [1.326, 0.09, 5.404], [2.976, 2.833, 6.456], [2.956, 6.051, 0.682], [4.41, 1.294, 3.2], [7.393, 7.928, 1.217], [8.038, 2.457, 8.465], [3.998, 8.007, 6.203]]}}, "structure_relaxed_by_dft": {"cubic_cell_side_angstrom": 10.657, "positions_angstrom": {"Hf": [[2.701, 10.019, 0.932], [5.969, 0.337, 6.746], [9.832, 7.432, 9.094], [10.162, 4.659, 6.516], [1.243, 2.851, 3.613], [6.971, 9.808, 4.184], [8.989, 10.103, 7.588], [0.178, 4.045, 0.263], [10.645, 0.559, 10.132], [5.195, 4.853, 7.867], [3.055, 2.801, 10.355]], "O": [[3.22, 6.028, 6.508], [8.06, 0.381, 3.007], [0.632, 9.876, 1.207], [1.057, 2.335, 10.106], [9.705, 1.167, 8.486], [2.7, 1.49, 4.392], [10.615, 4.215, 4.416], [3.306, 8.265, 8.12], [4.224, 9.311, 10.585], [0.753, 6.651, 6.167], [0.134, 1.223, 4.012], [2.392, 7.96, 1.524], [4.178, 1.239, 9.662], [8.806, 7.999, 7.323], [5.622, 9.199, 5.635], [4.182, 1.197, 6.983], [9.063, 3.163, 6.851], [1.115, 7.415, 9.4], [5.219, 6.965, 4.528], [3.314, 5.801, 2.858], [5.861, 0.977, 1.594], [4.914, 6.799, 1.259], [7.46, 1.711, 10.414], [5.81, 0.946, 4.584], [1.831, 10.481, 9.703], [9.719, 9.45, 9.454], [2.796, 7.765, 4.47], [9.208, 4.156, 1.568], [5.027, 3.209, 3.464], [6.554, 3.757, 1.275], [6.738, 9.128, 10.4], [8.086, 8.146, 4.604], [10.604, 9.649, 6.433], [8.935, 5.937, 5.367], [6.846, 4.893, 6.62], [3.046, 1.359, 1.394], [5.628, 7.0, 7.392], [9.133, 3.825, 9.731], [2.504, 3.951, 4.728], [0.091, 6.721, 3.54], [1.327, 3.376, 1.78], [6.551, 4.028, 9.122], [3.964, 4.177, 0.882], [9.26, 6.858, 0.27], [7.397, 6.002, 1.988], [8.036, 3.019, 3.683], [1.666, 1.166, 6.99], [10.296, 5.66, 8.27], [6.182, 8.724, 2.641], [9.085, 8.708, 2.024], [3.647, 3.559, 8.44], [0.332, 9.263, 3.953], [6.782, 5.106, 4.152], [7.262, 0.398, 8.388], [7.907, 10.495, 5.92], [1.904, 4.705, 9.909], [9.671, 1.315, 1.161], [6.669, 2.251, 6.871], [3.696, 9.926, 2.802], [1.374, 4.145, 7.098], [0.874, 5.856, 1.129], [5.194, 9.813, 8.283], [4.693, 3.81, 6.138], [6.826, 6.657, 9.988], [2.913, 9.703, 6.134], [3.947, 6.148, 9.37]], "Zr": [[0.253, 7.644, 1.75], [8.756, 4.887, 3.43], [7.67, 4.929, 0.013], [2.005, 5.902, 4.611], [6.918, 6.686, 5.683], [10.024, 7.906, 5.298], [7.693, 2.046, 1.756], [5.38, 4.956, 2.449], [5.155, 7.899, 9.341], [6.404, 3.264, 5.154], [3.139, 10.427, 8.129], [1.911, 5.969, 8.174], [5.939, 0.323, 10.171], [9.97, 10.554, 2.674], [4.203, 7.912, 2.916], [1.384, 0.021, 5.34], [2.939, 2.847, 6.563], [2.932, 5.952, 0.67], [4.361, 1.269, 3.047], [7.403, 7.879, 1.175], [8.014, 2.506, 8.44], [3.996, 7.958, 6.179]]}}, "run_times": ["melt and quench on the learned potential PET-MAD-S 1.6 (with VASP's single points, to correct its pressure), 6 runs (99 to 102 atoms): 7,185 to 13,682 s each on 4 vCPUs (AMD EPYC).", "r²SCAN+rVV10 relaxation in VASP, 6 runs (99 to 102 atoms): 264 to 718 s each on 16 vCPUs (AMD EPYC, Intel Xeon).", "r²SCAN response to a field in VASP, 4 runs (99 to 102 atoms): 915 to 2,194 s each on 16 vCPUs (AMD EPYC, Intel Xeon).", "r²SCAN+rVV10 force constants in VASP, 4 runs (99 to 102 atoms): 515 to 767 s each on 16 vCPUs (AMD EPYC, Intel Xeon).", "r²SCAN+rVV10 elastic constants in VASP, 6 runs (99 to 102 atoms): 757 to 1,165 s each on 16 vCPUs (AMD EPYC, Intel Xeon).", "HSE06 levels in VASP, 4 runs (99 to 102 atoms): 232 to 417 s each on 16 vCPUs (AMD EPYC, Intel Xeon).", "r²SCAN optical spectrum in VASP, 4 runs (99 to 102 atoms): 616 to 1,176 s each on 16 vCPUs (AMD EPYC, Intel Xeon)."]}